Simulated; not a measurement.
{"formula": "Rb2HgBe2Br6", "space_group": "P-1", "property": "spin–orbit splittings at the band edges", "method": {"name": "r²SCAN with spin–orbit coupling", "program": "dft", "known_error": "In our tests on 11 semiconductors with no atom heavier than tellurium, r²SCAN's split-off energies were typically 5% under the measured ones (in Carrier and Wei, arXiv:cond-mat/0403409), while its gaps are usually too narrow, and its spin splittings have had only one test against measurement (Sakano et al., arXiv:1205.3005)."}, "notes": ["The bands, and so the gap, were made self-consistent with spin–orbit coupling, with no atom moved.", "The crystal has an inversion, which with time reversal keeps every level twofold, so no band's spins are split.", "The ground state's gap with the coupling is from another run, whose band edges were sought in another way.", "Coordinates of k are in the reciprocal axes of the conventional cell.", "The remaining notes are on the crystal's structure and ground state.", "The gap of a halide in r²SCAN+rVV10 is typically 25 to 35% too narrow, by our tests.", "With spin–orbit coupling a gap in r²SCAN+rVV10 is usually too narrow, so it needn't be nearer the real one than the gap without."], "caution": "The crystal's structure or ground state is in some doubt; see the notes after the results.", "values": {"r²SCAN_gap_without_the_coupling_eV": 4.6, "r²SCAN_gap_with_the_coupling_eV": 4.43, "valence_top_at": "zone-boundary point k = (0, 0.5, 0)", "conduction_bottom_at": "near k = (0.4, 0.01, 0.15)", "valence_spin_splitting_meV": 0, "valence_spin_splitting_coefficient_α_eV_Å": 0, "conduction_spin_splitting_meV": 0, "conduction_spin_splitting_coefficient_α_eV_Å": 0}, "structure": {"cell": {"a": 6.947, "b": 6.735, "c": 9.242, "alpha": 77.31, "beta": 66.36, "gamma": 63.39}, "sites": [["Rb", "2i", 0.4152, 0.232, 0.7554], ["Hg", "1a", 0, 0, 0], ["Be", "2i", 0.1958, 0.3874, 0.3629], ["Br", "2i", 0.0104, 0.748, 0.4101], ["Br", "2i", 0.1641, 0.3137, 0.1622], ["Br", "2i", 0.4589, 0.733, 0.6469]], "relaxed_in": "r²SCAN+rVV10", "starting_structure": "a calculated one from the Alexandria database"}, "ground_state": {"method": "r²SCAN+rVV10", "program": "dft", "energy_above_hull_meV_per_atom": 62, "magnetic_order": "none"}, "notes_on_the_results": {"notes": ["Without the coupling, neither edge is a threefold level that lies clear of the other bands, so no split-off energy is given.", "The remaining notes are on the crystal's structure and ground state.", "The crystal's relaxation moved far from the starting structure."]}, "run_times": {"this_property": ["r²SCAN single point (11 atoms, 32 k-points): 10 s on 4 vCPUs (Intel Xeon).", "r²SCAN single point (11 atoms, 120 k-points): 11 s on 16 vCPUs (Intel Xeon).", "r²SCAN single point with band energies, 2 runs (11 atoms, 32 k-points): 8 s (bands at 39 k-points) and 12 s (bands at 77 k-points) on 16 vCPUs (Intel Xeon).", "r²SCAN single point with band energies (11 atoms, 32 k-points, bands at 15 k-points): 12 s on 4 vCPUs (Intel Xeon).", "r²SCAN+SOC single point with band energies (11 atoms, 32 k-points, with a search for the band edges over many further k-points): 32 s on 16 vCPUs (Intel Xeon).", "Together these used 18 vCPU-minutes."]}}